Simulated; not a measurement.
{"formula": "C7H8N2O3S", "space_group": "P-1", "property": "spin–orbit splittings at the band edges", "method": {"name": "r²SCAN with spin–orbit coupling", "program": "dft", "known_error": "In our tests on 11 semiconductors with no atom heavier than tellurium, r²SCAN's split-off energies were typically 5% under the measured ones (in Carrier and Wei, arXiv:cond-mat/0403409), while its gaps are usually too narrow, and its spin splittings have had only one test against measurement (Sakano et al., arXiv:1205.3005)."}, "notes": ["The bands, and so the gap, were made self-consistent with spin–orbit coupling, with no atom moved.", "The crystal has an inversion, which with time reversal keeps every level twofold, so no band's spins are split.", "Coordinates of k are in the reciprocal axes of the conventional cell.", "The remaining notes are on the crystal's structure and ground state.", "In a crystal of molecules, the gap in r²SCAN+rVV10 was typically 35 to 45% narrower than by G₀W₀ in our tests."], "values": {"r²SCAN_gap_without_the_coupling_eV": 3.63, "r²SCAN_gap_with_the_coupling_eV": 3.63, "valence_top_at": "near k = (−0.25, 0.38, 0.21)", "conduction_bottom_at": "near k = (0, 0.17, 0.17)", "valence_spin_splitting_meV": 0, "valence_spin_splitting_coefficient_α_eV_Å": 0, "conduction_spin_splitting_meV": 0, "conduction_spin_splitting_coefficient_α_eV_Å": 0}, "structure": {"cell": {"a": 7.041, "b": 8.142, "c": 8.085, "alpha": 117.26, "beta": 92.41, "gamma": 103.19}, "sites": [["C", "2i", 0.1264, 0.408, 0.1823], ["C", "2i", 0.1518, 0.6055, 0.2586], ["C", "2i", 0.1779, 0.3444, 0.3047], ["C", "2i", 0.2233, 0.7315, 0.4498], ["C", "2i", 0.2503, 0.4677, 0.4955], ["C", "2i", 0.2724, 0.6629, 0.5706], ["C", "2i", 0.2928, 0.3595, 0.5935], ["H", "2i", 0.0691, 0.3085, 0.0345], ["H", "2i", 0.1122, 0.6622, 0.1682], ["H", "2i", 0.2371, 0.8833, 0.5039], ["H", "2i", 0.3259, 0.7594, 0.7199], ["H", "2i", 0.321, 0.1294, 0.9147], ["H", "2i", 0.4197, 0.2794, 0.8319], ["H", "2i", 0.4556, 0.8704, 0.1438], ["H", "2i", 0.5166, 0.3224, 0.0454], ["O", "2i", 0.0371, 0.0109, 0.7917], ["O", "2i", 0.2989, 0.0279, 0.1408], ["O", "2i", 0.3637, 0.4412, 0.7652], ["N", "2i", 0.25, 0.1689, 0.4808], ["N", "2i", 0.4507, 0.2138, 0.9106], ["S", "2i", 0.1652, 0.1103, 0.2681]], "relaxed_in": "r²SCAN+rVV10", "starting_structure": "a measured one from the Crystallography Open Database"}, "ground_state": {"method": "r²SCAN+rVV10", "program": "dft", "energy_above_hull_meV_per_atom": 201, "magnetic_order": "none"}, "notes_on_the_results": {"notes": ["Without the coupling, neither edge is a threefold level that lies clear of the other bands, so no split-off energy is given.", "The remaining notes are on the crystal's structure and ground state.", "Its volume ends 5% smaller than in the measured structure from which it began. The calculation leaves out thermal and zero-point expansion."]}, "run_times": {"this_property": ["r²SCAN single point, 2 runs (42 atoms): 14 s (36 k-points) and 18 s (120 k-points) on 16 vCPUs (Intel Xeon).", "r²SCAN single point with band energies, 2 runs (42 atoms, 36 k-points): 7 s (bands at 53 k-points) and 18 s (bands at 126 k-points) on 16 vCPUs.", "r²SCAN+SOC single point with band energies (42 atoms, 36 k-points, with a search for the band edges over many further k-points): 16 s on 16 vCPUs (AMD EPYC).", "Together these used 19 vCPU-minutes."]}}